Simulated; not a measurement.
{"formula": "C26H22N4O6", "space_group": "P-1", "property": "effective masses", "method": {"name": "r²SCAN+rVV10 without spin–orbit coupling or phonons, as the bare bands' conductivity masses, averaged over each edge's carriers at 300 K", "program": "The DFT code and BoltzTraP2 26.3.1"}, "notes": ["A carrier's mass is the harmonic mean over directions.", "The distance to the next band is the least at one k-point, among the states within 0.1 eV of the edge.", "A density-of-states mass gives the effective density of states at 300 K, and can lie under the conductivity mass where a band isn't parabolic.", "Values are capped at 50 mₑ. A heavier mass is only rough, and the interpolation's noise can make it far too light.", "Coordinates of k are in the reciprocal axes of the conventional cell."], "caution": "The crystal's structure or ground state is in some doubt; see the notes after the results.", "structure": {"cell": {"a": 7.188, "b": 7.774, "c": 9.765, "alpha": 76.4, "beta": 80.74, "gamma": 85.33}, "sites": [["C", "2i", 0.0014, 0.084, 0.3561], ["C", "2i", 0.1691, 0.9448, 0.5517], ["C", "2i", 0.1715, 0.0299, 0.4087], ["C", "2i", 0.1833, 0.5185, 0.24], ["C", "2i", 0.2299, 0.2791, 0.897], ["C", "2i", 0.2377, 0.2049, 0.7803], ["C", "2i", 0.239, 0.688, 0.2306], ["C", "2i", 0.2609, 0.5425, 0.9978], ["C", "2i", 0.2671, 0.4578, 0.8764], ["C", "2i", 0.284, 0.3104, 0.6446], ["C", "2i", 0.3114, 0.7862, 0.0973], ["C", "2i", 0.3172, 0.4867, 0.6331], ["C", "2i", 0.3242, 0.7127, 0.9796], ["H", "2i", 0.0814, 0.2571, 0.1794], ["H", "2i", 0.1258, 0.4355, 0.3417], ["H", "2i", 0.1958, 0.1986, 1.0033], ["H", "2i", 0.2064, 0.0672, 0.7952], ["H", "2i", 0.2247, 0.7426, 0.3243], ["H", "2i", 0.2929, 0.2578, 0.5502], ["H", "2i", 0.3223, 0.7743, 0.6727], ["H", "2i", 0.3507, 0.5762, 0.5297], ["H", "2i", 0.358, 0.9183, 0.0871], ["H", "2i", 0.3846, 0.7843, 0.8752], ["H", "2i", 0.4428, 0.0332, 0.369], ["O", "2i", 0.0049, 0.8447, 0.7844], ["O", "2i", 0.338, 0.8907, 0.5996], ["O", "2i", 0.3356, 0.0557, 0.3159], ["N", "2i", 0.1926, 0.4476, 0.1273], ["N", "2i", 0.3099, 0.5592, 0.7449]], "relaxed_in": "r²SCAN+rVV10", "starting_structure": "a measured one from the Crystallography Open Database"}, "values": {"electron_mass_mₑ": 10, "electron_masses_by_direction_mₑ": {"at 10° from a": 8.2, "at 13° from [1−1−1]": 11, "at 22° from [01−1]": 13}, "electron_density_of_states_mass_mₑ": 6.4, "effective_density_of_conduction_states_at_300_K_per_cm3": 4.1e+20, "conduction_bottom_at": "zone-boundary point k = (0.5, 0.5, 0.5)", "distance_to_the_next_conduction_band_eV": 0.03, "hole_mass_mₑ": "over 50", "hole_masses_by_direction_mₑ": {"at 19° from [011]": "over 50", "at 7° from [01−1]": "over 50", "at 12° from a": "over 50"}, "hole_density_of_states_mass_mₑ": 20, "effective_density_of_valence_states_at_300_K_per_cm3": 2.2e+21, "valence_top_at": "zone-boundary point k = (0, 0.5, 0.5)", "distance_to_the_next_valence_band_eV": 0.12}, "ground_state": {"method": "r²SCAN+rVV10", "program": "dft", "energy_above_hull_meV_per_atom": 231, "magnetic_order": "none"}, "notes_on_the_results": {"notes": ["The valence band comes within 0.02 eV of its top at the zone-boundary point k = (0.5, 0.5, 0.5) too.", "Holes, whose edge lies at the zone-boundary point k = (0, 0.5, 0.5): 90 mₑ at 19° from [011], 140 at 7° from [01−1] and 530 at 12° from a, with a harmonic mean of 150. Their band comes within 0.02 eV of that edge at the zone-boundary point k = (0.5, 0.5, 0.5), where the gap counts as direct. Their density-of-states mass, with all bands and valleys, is 19.5 mₑ. At the edge's own wavevector, the next band lies 0.14 eV lower. Among the states within 0.1 eV of the edge, that vertical distance falls to about 0.12 eV.", "The remaining notes are on the crystal's structure and ground state.", "Its volume ends 5% smaller than in the measured structure from which it began. The calculation leaves out thermal and zero-point expansion.", "In our tests on crystals of molecules, so narrow a gap in r²SCAN+rVV10 was typically 25 to 40% narrower than HSE06's, which may itself be too narrow."], "on_the_method": {"known_error": "We have no test on crystals of molecules or on bands as narrow as its electrons' and holes', whose masses depend strongly on the functional, and whose real carriers often hop as small polarons."}}, "run_times": {"this_property": ["r²SCAN+rVV10 single point with band energies, 4 runs (58 atoms, 24 k-points): from 21 s (bands at 61 k-points) to 47 s (bands at 223 k-points) on 16 vCPUs, summing to 2.2 min.", "BoltzTraP2, band interpolation and Boltzmann transport (58 atoms, 4 bands, 244 irreducible k-points): 3 s on 4 vCPUs (AMD EPYC).", "Together these used 36 vCPU-minutes."]}}